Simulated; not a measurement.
{"formula": "CrRuGa", "space_group": "I4mm", "property": "orbital make-up of the electronic states", "method": {"name": "r²SCAN, with Löwdin's projections of the states", "program": "our DFT code", "known_error": "In our tests on 61 crystals, our DFT code and VASP agreed within 0.05 eV on a centre and 1 point on a share nine times in ten, but another choice of orbitals often changes a share by 10 to 60% of itself, and typically moves a centre by 0.1 eV, or by 0.3 for an early metal's d and 0.7 for a metal's p."}, "notes": ["Our DFT code projects the states on free atoms' orbitals, made orthogonal by Löwdin's method, and our own script averages over energy, so counts and shares are approximate.", "A shell's centre is the mean energy of the middle 80% of its filled states, over all its element's atoms, and its marks are the means around their 10% and 90% points. Its count includes its share of the bonds, so a formally empty shell has one too.", "Energies are from the Fermi level, and states are counted down to −12 eV, or −17 for Cr 3d, Ga 4s and Ga 4p. A shell may have gaps between its marks, so its centre is a mean and needn't be a level. Weight in a distant band can pull a mark far out, and the centre too.", "Densities of states are of both spins, and are converged to about 5%, except beside narrow peaks and in dips. Those at the Fermi level are averaged over about 0.1 eV, so beside a steep edge they take in its tail.", "The rest of the states lies in shells that aren't named, such as most elements' outer s, or in no orbital, as between the atoms. Most metals' empty p shells aren't projected on, so their neighbours' counts and shares take in part of that weight.", "The remaining notes are on the crystal's structure and ground state.", "r²SCAN puts the magnetic metals Cr, Fe and Co too low in energy beside many of their compounds, so one that has been made can seem unstable, most of all where that element is among its competing phases.", "r²SCAN can give a metal moments that are too large, or that the real one lacks, and can choose the wrong order.", "r²SCAN's large moments on Cr made several metals' volumes over 5% too large in our tests."], "values": {"filled_shells": {"Cr 3d": {"electrons_per_atom": 5.0, "centre_eV": -2.15, "lower_mark_eV": -4.4, "upper_mark_eV": -0.5}, "Ru 4d": {"electrons_per_atom": 7.4, "centre_eV": -2.64, "lower_mark_eV": -4.9, "upper_mark_eV": -0.8}, "Ga 4s": {"electrons_per_atom": 1.0, "centre_eV": -7.55, "lower_mark_eV": -9.6, "upper_mark_eV": -3.3}, "Ga 4p": {"electrons_per_atom": 2.2, "centre_eV": -3.86, "lower_mark_eV": -7.4, "upper_mark_eV": -1.2}}, "states_at_the_fermi_level_per_eV_per_atom": 0.58, "mean_states_per_eV_per_atom_in_ranges_from_the_fermi_level": {"−1.5 to 0 eV": 0.91, "−0.3 to 0 eV": 0.6, "0 to 0.3 eV": 0.59, "0 to 1.5 eV": 0.65}, "shares_at_the_fermi_level_percent": {"Cr 3d": 50, "Ru 4d": 35, "Ga 4p": 8, "Ga 4s": 1, "the rest": 5}, "states_at_the_fermi_level_per_eV_per_atom_of_its_element": {"Cr 3d": 0.87, "Ru 4d": 0.61, "Ga 4s": 0.026, "Ga 4p": 0.15}}, "structure": {"cell": {"a": 3.052, "c": 8.742}, "sites": [["Cr", "2a", 0, 0, 0], ["Ru", "2a", 0, 0, 0.3328], ["Ga", "2a", 0, 0, 0.6719]], "relaxed_in": "r²SCAN", "starting_structure": "a calculated one from the Alexandria database"}, "ground_state": {"method": "r²SCAN", "program": "our DFT code", "energy_above_hull_meV_per_atom": 72, "magnetic_order": "antiferromagnetic"}, "notes_on_the_results": {"notes": ["Within 1.5 eV of the Fermi level the density of states, per eV and atom and averaged over about 0.1 eV, is highest (1.39) at −0.80 eV. Within 1.5 eV of the Fermi level it is lowest (0.30) at +0.70 eV."]}, "run_times": {"this_property": ["Our DFT code, r²SCAN single point with density of states (6 atoms, 648 k-points, 4,335-point k-mesh for the density of states, spin-polarised): 34 s on 16 vCPUs (AMD EPYC)."]}}